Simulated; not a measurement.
{"formula": "Tl3CrNp2S6", "space_group": "C2/m", "property": "effective masses", "method": {"name": "r²SCAN without spin–orbit coupling or phonons, as the bare bands' conductivity masses, averaged over each edge's carriers at 300 K", "program": "The DFT code and BoltzTraP2 26.3.1"}, "notes": ["A carrier's mass is the harmonic mean over directions.", "The distance to the next band is the least at one k-point, among the states within 0.1 eV of the edge.", "The moments are held in their order, which a real crystal may have lost at 300 K. Another order, even of nearly the same energy, can halve or double a heavy mass.", "Values are capped at 50 mₑ. A heavier mass is only rough, and the interpolation's noise can make it far too light.", "In reality an actinide's 5f bands are much changed by spin–orbit coupling and by correlation, which are left out, so the figures for any edge that is made of them are only a rough guide.", "The remaining notes are on the crystal's structure and ground state.", "A partly filled 5f shell has several states in r²SCAN, and a calculation can end in one that is up to 0.1 eV per atom above the lowest, with another gap and another ranking of the magnetic orders.", "The ground state's moments on neptunium are the spins alone, without the orbital moments that spin–orbit coupling brings. The real moments on neptunium, and their order, may be quite different, or they may vanish.", "r²SCAN puts the filled 5f levels of neptunium too high and the empty ones too low, so the real gap may be much wider than r²SCAN's.", "With spin–orbit coupling a gap in r²SCAN is usually too narrow, so it needn't be nearer the real one than the gap without.", "r²SCAN can choose the wrong magnetic order, or give one to a crystal that really has none."], "caution": "Some of these results are doubtful; see the notes after them.", "structure": {"cell": {"a": 6.855, "b": 11.927, "c": 7.802, "beta": 107.26}, "sites": [["Tl", "2a", 0, 0, 0], ["Tl", "4g", 0, 0.3264, 0], ["Cr", "2d", 0, 0.5, 0.5], ["Np", "4h", 0, 0.1639, 0.5], ["S", "4i", 0.2626, 0, 0.6994], ["S", "8j", 0.2119, 0.3491, 0.6892]], "relaxed_in": "r²SCAN", "starting_structure": "a calculated one from the Alexandria database"}, "values": {"electron_mass_mₑ": 2.7, "electron_masses_by_direction_mₑ": {"at 11° from a": 1.9, "along b": 2.4, "at 11° from the normal to the ab plane": 6.0}, "electron_density_of_states_mass_mₑ": 3.5, "effective_density_of_conduction_states_at_300_K_per_cm3": 1.6e+20, "distance_to_the_next_conduction_band_of_its_spin_eV": 0.07, "hole_mass_mₑ": 4.0, "hole_masses_by_direction_mₑ": {"along a": 1.7, "along b": 6.9, "normal to the ab plane": "over 50"}, "hole_density_of_states_mass_mₑ": 4.8, "effective_density_of_valence_states_at_300_K_per_cm3": 2.6e+20, "distance_to_the_next_valence_band_of_its_spin_eV": 0.13}, "ground_state": {"method": "r²SCAN", "program": "dft", "energy_above_hull_meV_per_atom": 55, "magnetic_order": "antiferromagnetic"}, "notes_on_the_results": {"notes": ["Spin–orbit coupling, which is left out, takes much of r²SCAN's gap, so the real masses may be far from these, and even several times lighter.", "Holes: 1.69 mₑ along a, 6.86 along b and 160 normal to the ab plane, with a harmonic mean of 4.04. Their density-of-states mass, with all bands and valleys, is 4.75 mₑ. At the edge's own wavevector, the next band of its spin lies 0.23 eV lower. Among the states within 0.1 eV of the edge, that vertical distance falls to about 0.13 eV.", "HSE06 puts a band edge in another valley, so the masses may differ from these.", "The gap of these bands, 0.21 eV, is well under HSE06's, 0.89, so their edges may be other states than the real ones, or have other shapes.", "The real crystal may be a metal, without these band edges.", "The magnetic cell is twice as large as the crystal's primitive cell. That folds the bands, so the next band can be the same one, brought from another wavevector."], "on_the_method": {"known_error": "We have no test on magnets or on bands as narrow as its holes', whose masses depend strongly on the functional, and whose real carriers often hop as small polarons."}}, "run_times": {"this_property": ["r²SCAN single point with band energies, 5 runs (24 atoms, 96 k-points, spin-polarised): from 2.5 min (bands at 34 k-points) to 6.2 min (bands at 219 k-points) on 16 vCPUs (Intel Xeon), summing to 26 min.", "BoltzTraP2, band interpolation and Boltzmann transport (24 atoms, 12 bands, 396 irreducible k-points): 7 s on 4 vCPUs (AMD EPYC).", "Together these used 6.9 vCPU-hours."]}}